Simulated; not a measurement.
{"formula": "Y4Al2O9", "space_group": "P2_1/c", "property": "point defect", "of": {"defect": "Si on Al's site", "site": ["Al", "4e", 0.4551, 0.1748, 0.1243]}, "method": {"name": "r²SCAN supercell at one k-point, searched from several starting structures in PBEsol, relaxed in VASP, given its energies by single points in our DFT code, corrected for its size, and set against HSE06's band edges", "program": "VASP 6.6.1 for the supercells' structures, with our DFT code for their energies, our DFT code for the band edges and the permittivity, and pydefect 0.10.1 for the correction", "known_error": "Twenty donors' levels were 0.15 eV from measured ones on average, but the seven deeper than 0.1 eV were 0.4 off and the worst 1.4; formation energies were 0.5 eV off for Schottky and Frenkel pairs, nearly all in halides, and a like calculation of neutral oxygen vacancies was 0.8 eV off. All those tests but the oxygen vacancies' had VASP's energies for the supercells, and not our DFT code's. The cells weren't relaxed again in our DFT code, which would usually change the energies only slightly."}, "notes": ["Charges from +1 to −1 were calculated, in a supercell of 120 atoms whose images lie 11.2 Å apart. There, at one mean-value k-point, away from Γ, VASP relaxed eleven defect structures with PBEsol, and then, with r²SCAN, the best at each charge that the defect held. A relaxation stops, often at its first step in the second functional, once it is predicted to gain under 4 meV more in the first or 8 meV in the second, and that gain is counted. One that runs out of steps may have up to 50 meV left. The size correction (after Kumagai and Oba) uses a static permittivity of 12.4 to 14.3 by axis. Of two sites it is on the one that is lowest at a charge of +1, by 0.10 eV in PBEsol. Its other charges were started only there, and on another site its levels may differ.", "The remaining notes are on the crystal's structure and ground state.", "The gap in r²SCAN is typically 20 to 30% too narrow, by our tests."], "caution": "Some of these results are doubtful; see the notes after them.", "structure": {"cell": {"a": 7.347, "b": 10.415, "c": 11.135, "beta": 108.35}, "sites": [["Y", "4e", 0.0852, 0.117, 0.4117], ["Y", "4e", 0.2321, 0.6118, 0.7131], ["Y", "4e", 0.2764, 0.0941, 0.8051], ["Y", "4e", 0.4092, 0.6326, 0.0587], ["Al", "4e", 0.0883, 0.6801, 0.3842], ["Al", "4e", 0.4551, 0.1748, 0.1243], ["O", "4e", 0.0258, 0.5244, 0.3293], ["O", "4e", 0.0332, 0.2286, 0.7477], ["O", "4e", 0.1134, 0.7366, 0.5366], ["O", "4e", 0.1891, 0.0033, 0.6064], ["O", "4e", 0.3185, 0.7228, 0.3824], ["O", "4e", 0.3218, 0.2366, 0.9779], ["O", "4e", 0.3334, 0.0002, 0.3911], ["O", "4e", 0.4329, 0.0104, 0.1414], ["O", "4e", 0.4759, 0.2418, 0.7659]], "relaxed_in": "r²SCAN", "starting_structure": "a calculated one from the Materials Project"}, "values": {"host_band_gap_eV": 6.13, "stable_charges": [1], "further_charges_may_be_stable": true, "transition_levels": [], "formation_energy_with_fermi_level_at_valence_band_top_eV": {"+1": -4.54}, "formation_energy_with_fermi_level_in_mid_gap_eV": -1.47, "growth_for_these_energies": {"favours_the_defect": "most", "chemical_potentials_from_elements_at_0_K_eV": {"Si": 0.0, "Al": -1.1}, "in_equilibrium_with": ["the phases into which the crystal would decompose, in its place", "elemental Si", "solid Y₂O₃ from the Materials Project", "solid Y₂SiO₅ from the Materials Project"]}}, "ground_state": {"method": "r²SCAN", "program": "our DFT code", "energy_above_hull_meV_per_atom": 22, "magnetic_order": "none"}, "notes_on_the_results": {"notes": ["Aligned by the mean electrostatic potential, HSE06's valence-band top lies 0.77 eV below r²SCAN's, and its conduction-band bottom 0.21 eV above r²SCAN's, whose gap is 5.14 eV with the supercell's settings. Unless it is said below, a deep level stays put while those edges move, so its depth changes by that edge's shift.", "The formation energies and levels are from single points in our DFT code with r²SCAN, at the same k-point, on the structures that VASP relaxed: the perfect cell's and the defect's at charges of +1, 0 and −1. The elements' energies are our DFT code's too, as the chemical potentials are. The structures, the spins, the orbitals that decide which states count and the trapped electron's binding are VASP's. So are r²SCAN's own gap and band edges above.", "At a charge of +1, it has 4 O at 1.62 to 1.65 Å, where Al had 4 O at 1.74 to 1.76 Å. At a charge of −1, it has 3 O at 1.69 to 1.72 Å, where Al had 4 O at 1.74 to 1.76 Å (of which 1 O is now 2.83 Å away), and lies 1.0 Å off the site.", "These energies put the crystal 22 meV per atom above its competing phases of other formulas, which is within the functional's error, so it is taken as level with them, which narrows the chemical potentials' range or fixes them.", "These further numbers aren't settled. A state at a charge of 0 isn't counted, since a carrier might trap itself more deeply. If it is counted, then by r²SCAN's own states, at +1, 0 and −1, the metastable (+1/0) lies 0.12 eV below the conduction-band bottom. At a charge of 0 the search for a trapped electron found one that is bound by 0.70 eV, but only 16% of it lies on its leading atom. The distortion that traps the electron costs 1.80 eV, so that its light would peak at 3.63 eV.", "At a charge of −1, but for the move of the conduction-band bottom to HSE06's, electrons are bound hardly more deeply than in the perfect crystal, if at all, and may lie on the host. So that charge isn't counted. Whether a charge more negative than +1 is stable isn't known, since that turns on an energy that this method can't give.", "These numbers aren't settled, and are only for information. With the Fermi level at the valence-band top, the formation energy came out at 6.34 eV at a charge of −1. Counted from the valence-band top, the runs put the level (+1/−1) at 5.44 eV.", "O₂ is taken as no richer than at 1000 K and 1 bar, and all else is at 0 K. With the Fermi level less than 4.54 eV above the valence-band top its energy is below zero, so it would form until it had pushed the Fermi level back.", "Only the nearest neighbours are listed, so longer bonds may be left out. HSE06 often makes so wide a gap too narrow, by a few tenths of an eV or, in the widest, by over 2 eV, so levels may lie further from one edge or both than is given, and one just inside the true gap may be missed. The edges' error also passes into the formation energies of charged states, and of those with a shallow or localised carrier.", "Another form of this crystal is 2 meV per atom lower, so this one may be unstable to a distortion that this supercell can't hold."]}, "run_times": {"this_property": ["Our DFT code, r²SCAN single point (60 atoms, 12 k-points): 17 s on 16 vCPUs (AMD EPYC).", "Our DFT code, r²SCAN single point, 4 runs (120 atoms, 1 k-point): from 27 s to 2.0 min (spin-polarised) on 4 vCPUs (Intel Xeon), summing to 4.1 min.", "Our DFT code, HSE06 single point with band energies (60 atoms, 6 k-points, bands at 1 k-point): 2.3 min on 32 vCPUs (AMD EPYC).", "Our DFT code, r²SCAN single point with band energies (60 atoms, 36 k-points, bands at 4 k-points): 21 s on 16 vCPUs (AMD EPYC).", "Our DFT code, r²SCAN DFPT Γ-point phonons, permittivity and Born charges with their ground state (60 atoms, 12 k-points, further k-points of its own for the field's response): 6.9 min on 16 vCPUs (AMD EPYC).", "pydefect, finite-size charge corrections, 18 runs: 2 to 8 s each on 4 vCPUs, summing to 63 s.", "Its runs, timed or not, include those on the perfect crystal, and any on an element, but not those behind its hull of competing phases."]}}